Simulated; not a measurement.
{"formula": "Bi2InS4F", "space_group": "C2/m", "property": "band gap", "method": {"name": "HSE06, without phonons or spin–orbit coupling, but for the values that name the coupling", "program": "dft", "known_error": "In our tests on 56 compounds of Tl, Pb or Bi, HSE06 without spin–orbit coupling missed the measured gap by 0.5 eV on average, and was usually too wide."}, "notes": ["The change that spin–orbit coupling makes to the gap is from HSE06 made self-consistent with it.", "In our tests on 16 gaps under 4 eV, HSE06 with the coupling was 0.2 eV narrower than measured on average, and it can be 1 eV narrower in an ionic crystal.", "Coordinates of k are in the reciprocal axes of the conventional cell."], "caution": "The crystal's structure or ground state is in some doubt; see the notes after the results.", "values": {"band_gap_eV": 2.52, "gap_type": "indirect", "valence_top_at": "zone-boundary point k = (0, 0, 0.5)", "conduction_bottom_at": "zone-boundary point k = (1, 0, 0)", "least_direct_gap_eV": 2.65, "least_direct_gap_at": "zone-boundary point k = (1, 0, 0)", "band_gap_with_spin_orbit_eV": 2.23, "least_direct_gap_with_spin_orbit_eV": 2.36}, "structure": {"cell": {"a": 12.732, "b": 3.824, "c": 9.488, "beta": 125.86}, "sites": [["Bi", "4i", 0.1731, 0, 0.7301], ["In", "2a", 0, 0, 0], ["S", "4i", 0.2016, 0, 0.3123], ["S", "4i", 0.3849, 0, 0.0607], ["F", "2d", 0, 0.5, 0.5]], "relaxed_in": "r²SCAN", "starting_structure": "a calculated one from the Open Quantum Materials Database"}, "ground_state": {"method": "r²SCAN", "program": "dft", "energy_above_hull_meV_per_atom": 65, "band_gap_eV": 2.01, "band_gap_with_spin_orbit_eV": 1.75, "magnetic_order": "none"}, "notes_on_the_results": {"notes": ["The remaining notes are on the crystal's structure and ground state.", "The crystal's relaxation moved far from the starting structure."]}, "run_times": {"this_property": ["HSE06 single point with band energies (8 atoms, 60 k-points, bands at 8 k-points): 17 s on 16 vCPUs (AMD EPYC).", "HSE06 single point (8 atoms, 24 k-points): 7 s on 16 vCPUs (AMD EPYC).", "HSE06+SOC single point (8 atoms, 24 k-points): 38 s on 16 vCPUs (AMD EPYC).", "Together these used 17 vCPU-minutes."]}}